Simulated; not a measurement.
{"formula": "Mn2(PO4)Cl", "space_group": "Pna2_1", "property": "dielectric response", "method": {"name": "r²SCAN+U (U = 1.7 eV on Mn) finite displacements for the vibrations and the Born charges, by forces and Berry phases, and HSE06 perturbation theory for the electronic permittivity, at 0 K, in its magnetic order", "program": "dft", "known_error": "In our tests of this method on magnetic insulators in which HSE06 gave a value, most of them with a U, the electronic permittivity was typically 5% from the measured one (12 crystals, whose mean errors reached 10%), and the static one typically 7% (15, many measured at room temperature, whose mean errors reached 21%)."}, "notes": ["Perturbation theory here doesn't take r²SCAN with spin, so the electronic permittivity is HSE06's, on the same structure.", "The indices and the reflectance, at normal incidence, hold well below the gap and above the vibrations, and the polarisability is by Clausius and Mossotti's relation. A single permittivity is a mean over directions, and the single index and the reflectance follow from the mean electronic permittivity. The principal indices are listed lowest first, and the birefringence is their spread.", "Tensors have x along a and y in the plane of a and b, and a Born tensor is that of the atom at its site's listed position, with a row for each direction of the field. An element's sites are numbered in the structure's order.", "The listed frequencies are harmonic, at Γ and transverse, with each degenerate set given once. Stability away from Γ wasn't calculated.", "The static permittivity is for a cell that keeps its shape, so it leaves out any part from a piezoelectric strain.", "The remaining notes are on the crystal's structure and ground state.", "In our tests on oxides of divalent Mn or Ni, the gap in r²SCAN with a U was mostly too narrow, by up to 1.8 eV.", "r²SCAN+U can choose the wrong magnetic order, or give one to a crystal that really has none."], "structure": {"cell": {"a": 11.416, "b": 8.097, "c": 4.916}, "sites": [["Mn", "4a", 0.1201, 0.1043, 0], ["Mn", "4a", 0.1241, 0.6539, 0.0039], ["P", "4a", 0.1637, 0.878, 0.4544], ["O", "4a", 0.0444, 0.8756, 0.3015], ["O", "4a", 0.1494, 0.8782, 0.7645], ["O", "4a", 0.2258, 0.0358, 0.355], ["O", "4a", 0.2287, 0.7227, 0.3544], ["Cl", "4a", 0.066, 0.3788, 0.2637]], "relaxed_in": "r²SCAN+U (U = 1.7 eV on Mn)", "starting_structure": "a measured one from the Crystallography Open Database"}, "values": {"static_permittivity": 8.35, "electronic_permittivity": 3.0, "ionic_permittivity": 5.35, "refractive_index": 1.73, "principal_refractive_indices": [1.718, 1.728, 1.746], "birefringence": 0.027, "reflectance_below_the_gap": 0.072, "electronic_polarisability_Å3_per_formula_unit": 10.8, "static_permittivity_tensor": [[6.89, 0, 0], [0, 9.48, 0], [0, 0, 8.67]], "electronic_permittivity_tensor": [[2.99, 0, 0], [0, 3.05, 0], [0, 0, 2.95]], "born_charges_e": [{"site": "Mn1", "mean": 2.46, "tensor": [[2.57, -0.05, 0.1], [0.01, 2.53, 0.06], [0.08, 0.18, 2.27]]}, {"site": "Mn2", "mean": 2.4, "tensor": [[2.37, 0.06, 0.09], [-0.03, 2.45, -0.03], [0.24, -0.13, 2.39]]}, {"site": "P", "mean": 3.46, "tensor": [[3.3, 0.08, -0.08], [0.05, 3.5, -0.05], [0.02, 0, 3.58]]}, {"site": "O1", "mean": -1.82, "tensor": [[-2.34, 0.04, -0.12], [0.02, -1.45, 0.03], [-0.13, 0, -1.67]]}, {"site": "O2", "mean": -1.8, "tensor": [[-1.19, -0.05, 0.28], [-0.04, -1.68, 0.03], [0.21, -0.03, -2.54]]}, {"site": "O3", "mean": -1.79, "tensor": [[-1.83, -0.59, -0.19], [-0.57, -2.04, 0.44], [-0.19, 0.35, -1.5]]}, {"site": "O4", "mean": -1.79, "tensor": [[-1.83, 0.54, -0.19], [0.55, -2.0, -0.44], [-0.22, -0.35, -1.55]]}, {"site": "Cl", "mean": -1.12, "tensor": [[-1.05, -0.06, 0.36], [-0.01, -1.31, 0.01], [0.4, 0.06, -0.99]]}], "infrared_active_frequencies_cm-1": [66, 70, 73, 91, 102, 103, 103, 111, 115, 118, 135, 136, 136, 140, 142, 147, 155, 163, 166, 178, 183, 196, 198, 203, 206, 207, 213, 214, 214, 222, 225, 230, 244, 248, 261, 268, 291, 312, 312, 314, 327, 342, 390, 399, 399, 479, 500, 501, 530, 531, 537, 582, 586, 589, 604, 608, 623, 946, 948, 950, 979, 1001, 1018, 1019, 1022, 1042, 1045, 1058, 1080], "permittivity_that_each_adds": [0.1, 0.0, 0.01, 0.37, 0.0, 0.0, 0.1, 0.03, 0.09, 0.19, 0.0, 0.02, 0.0, 0.03, 0.05, 0.02, 0.01, 0.37, 0.0, 0.96, 0.06, 0.01, 0.13, 0.23, 0.29, 0.17, 0.09, 0.15, 0.0, 0.03, 0.15, 0.41, 0.26, 0.02, 0.01, 0.0, 0.01, 0.0, 0.04, 0.06, 0.02, 0.18, 0.01, 0.01, 0.0, 0.0, 0.0, 0.01, 0.08, 0.0, 0.0, 0.0, 0.07, 0.0, 0.09, 0.0, 0.02, 0.01, 0.0, 0.0, 0.12, 0.02, 0.11, 0.0, 0.01, 0.1, 0.0, 0.01, 0.0], "other_optical_frequencies_cm-1": [67, 80, 104, 115, 132, 141, 166, 188, 207, 221, 231, 237, 262, 291, 324, 393, 478, 541, 585, 633, 946, 1012, 1066, 1081], "highest_polar_longitudinal_frequency_cm-1": 1104}, "ground_state": {"method": "r²SCAN+U", "program": "dft", "energy_above_hull_meV_per_atom": 0, "magnetic_order": "antiferromagnetic"}, "notes_on_the_results": {"notes": ["Of the 5.35 that the ions add to the mean permittivity, 0.96 comes from the vibration at 178 cm⁻¹ (kinetic energy 37% O, 36% Mn and 25% Cl). The lowest vibration that adds 0.1 or more is at 91 cm⁻¹ (46% Cl, 29% Mn and 19% O), and adds 0.37. The polar vibrations' mean frequency, weighted by what each adds and taken over inverse squares, is 172 cm⁻¹. That leaves out those under 73 cm⁻¹, which together add only 0.10.", "The lowest optical vibration's kinetic energy is 58% Mn, 24% O and 11% P, and the highest one's 58% O and 42% P.", "For comparison, the crystal was relaxed again and calculated wholly in PBEsol, with a U of 3.9 eV on Mn. Its volume there is 0.4% smaller. Its gap on the k-mesh is then 3.79 eV. That gives a mean electronic permittivity of 3.27 and a static one of 8.78, with the lowest vibration at 63 cm⁻¹. That relaxation, and any run in PBEsol with phonons or Berry phases, count in this record's times, but not in its values."]}, "run_times": {"this_property": ["r²SCAN+U finite-difference Γ-point phonons with their ground state (32 atoms, 24 k-points, spin-polarised): 28 min on 16 vCPUs (Intel Xeon).", "r²SCAN+U single point with Berry-phase polarisation, 49 runs (32 atoms, 30 k-points, spin-polarised): 15 to 66 s each on 16 vCPUs, summing to 26 min.", "HSE06 single point (32 atoms, 8 k-points, spin-polarised): 1.9 min on 16 vCPUs (Intel Xeon).", "HSE06 DFPT permittivity and Born charges with their ground state (32 atoms, 8 k-points, further k-points of its own for the field's response, spin-polarised): 16 min on 32 vCPUs (Intel Xeon).", "PBEsol+U single point (32 atoms, 24 k-points, spin-polarised): 71 s on 4 vCPUs (Intel Xeon).", "PBEsol+U single point (32 atoms, 96 k-points, spin-polarised): 56 s on 16 vCPUs (Intel Xeon).", "PBEsol+U relaxation (32 atoms, 24 k-points, spin-polarised, 6 steps): 40 s on 16 vCPUs (Intel Xeon).", "PBEsol+U single point with band energies, 2 runs (32 atoms, 96 k-points, spin-polarised): 76 s (bands at 30 k-points) and 1.7 min (bands at 75 k-points) on 16 vCPUs (Intel Xeon).", "PBEsol+U DFPT Γ-point phonons, permittivity and Born charges with their ground state (32 atoms, 24 k-points, further k-points of its own for the field's response, spin-polarised): 6.5 min on 16 vCPUs (Intel Xeon).", "Together these used 27 vCPU-hours."]}}